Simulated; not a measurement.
{"formula": "Sr2PdAu3Al4", "space_group": "P-4m2", "property": "orbital make-up of the electronic states", "method": {"name": "r²SCAN, with Löwdin's projections of the states", "program": "our DFT code", "known_error": "In our tests on 61 crystals, our DFT code and VASP agreed within 0.05 eV on a centre and 1 point on a share nine times in ten, but another choice of orbitals often changes a share by 10 to 60% of itself, and typically moves a centre by 0.1 eV, or by 0.3 for an early metal's d and 0.7 for a metal's p."}, "notes": ["Our DFT code projects the states on free atoms' orbitals, made orthogonal by Löwdin's method, and our own script averages over energy, so counts and shares are approximate.", "A shell's centre is the mean energy of the middle 80% of its filled states, over all its element's atoms, and its marks are the means around their 10% and 90% points. Its count includes its share of the bonds, so a formally empty shell has one too.", "Energies are from the Fermi level, and states are counted down to −12 eV, or −17 for Al 3p. A shell may have gaps between its marks, so its centre is a mean and needn't be a level. Weight in a distant band can pull a mark far out, and the centre too.", "Densities of states are of both spins, and are converged to about 5%, except beside narrow peaks and in dips. Those at the Fermi level are averaged over about 0.1 eV, so beside a steep edge they take in its tail.", "The rest of the states lies in shells that aren't named, such as most elements' outer s, or in no orbital, as between the atoms. Most metals' empty p shells aren't projected on, so their neighbours' counts and shares take in part of that weight.", "The empty d shell of Sr is projected on for the shares, and not for the counts.", "The d shell of Sr is wide enough to take in part of the neighbours' states, so its weight at the Fermi level can be too high.", "These states are calculated without spin–orbit coupling, which would split Au 5d."], "structure": {"cell": {"a": 4.484, "c": 10.405}, "sites": [["Sr", "2g", 0, 0.5, 0.2461], ["Pd", "1a", 0, 0, 0], ["Au", "1b", 0.5, 0.5, 0], ["Au", "2g", 0, 0.5, 0.632], ["Al", "1c", 0.5, 0.5, 0.5], ["Al", "1d", 0, 0, 0.5], ["Al", "2g", 0, 0.5, 0.8826]], "relaxed_in": "r²SCAN", "starting_structure": "a calculated one from the Alexandria database"}, "values": {"filled_shells": {"Pd 4d": {"electrons_per_atom": 9.4, "centre_eV": -3.4, "lower_mark_eV": -4.7, "upper_mark_eV": -2.2}, "Au 5d": {"electrons_per_atom": 9.6, "centre_eV": -5.43, "lower_mark_eV": -6.3, "upper_mark_eV": -4.3}, "Al 3p": {"electrons_per_atom": 2.4, "centre_eV": -2.93, "lower_mark_eV": -6.6, "upper_mark_eV": -0.3}}, "states_at_the_fermi_level_per_eV_per_atom": 0.45, "mean_states_per_eV_per_atom_in_ranges_from_the_fermi_level": {"−1.5 to 0 eV": 0.44, "−0.3 to 0 eV": 0.47, "0 to 0.3 eV": 0.46, "0 to 1.5 eV": 0.38}, "shares_at_the_fermi_level_percent": {"Al 3p": 49, "Sr 4d": 24, "Au 5d": 6, "Pd 4d": 4, "the rest": 16}, "states_at_the_fermi_level_per_eV_per_atom_of_its_element": {"Sr 4d": 0.55, "Pd 4d": 0.2, "Au 5d": 0.094, "Al 3p": 0.55}}, "ground_state": {"method": "r²SCAN", "program": "our DFT code", "energy_above_hull_meV_per_atom": 16, "magnetic_order": "none"}, "notes_on_the_results": {"notes": ["Within 1.5 eV of the Fermi level the density of states, per eV and atom and averaged over about 0.1 eV, is highest (0.49) at −0.25 eV. Within 1.5 eV of the Fermi level it is lowest (0.33) at the upper end of that range."]}, "run_times": {"this_property": ["Our DFT code, r²SCAN single point with density of states, 2 runs (10 atoms, 256 k-points, 1,575-point k-mesh for the density of states): 27 to 31 s each on 16 vCPUs (AMD EPYC).", "Of these, the runs added for the analysis of the shells (methods run: r²SCAN) used 7.2 vCPU-minutes.", "Of these, the runs added for the analysis of the Fermi level (methods run: r²SCAN) used 8.3 vCPU-minutes.", "A calculation may also rest on runs that weren't added for it."]}}